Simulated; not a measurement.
{"formula": "Sr2MgRhO5", "space_group": "Cmc2_1", "property": "orbital make-up of the electronic states", "method": {"name": "r²SCAN, with Löwdin's projections of the states", "program": "our DFT code", "known_error": "In our tests on 61 crystals, our DFT code and VASP agreed within 0.05 eV on a centre and 1 point on a share nine times in ten, but another choice of orbitals often changes a share by 10 to 60% of itself, and typically moves a centre by 0.1 eV, or by 0.3 for an early metal's d and 0.7 for a metal's p."}, "notes": ["Our DFT code projects the states on free atoms' orbitals, made orthogonal by Löwdin's method, and our own script averages over energy, so counts and shares are approximate.", "A shell's centre is the mean energy of the middle 80% of its filled states, over all its element's atoms, and its marks are the means around their 10% and 90% points. Its count includes its share of the bonds, so a formally empty shell has one too.", "What a shell has below the lowest energy that is counted, as in the 2s bands of N, O and F, is left out, so its count can be short.", "Energies are from the valence-band top, and states are counted down to −12 eV. A shell may have gaps between its marks, so its centre is a mean and needn't be a level. Weight in a distant band can pull a mark far out, and the centre too.", "The shares of the highest filled and the lowest empty state are means over any states that are degenerate with them. Those within 0.3 eV can differ, since a flatter band nearby can outweigh that state.", "The rest of the states lies in shells that aren't named, such as most elements' outer s, or in no orbital, as between the atoms. Most metals' empty p shells aren't projected on, so their neighbours' counts and shares take in part of that weight.", "The empty d shell of Sr is projected on for the shares, and not for the counts.", "The d shell of Sr is wide enough to take in part of the neighbours' states, so its weight in the filled states can be too high.", "The remaining notes are on the crystal's structure and ground state.", "r²SCAN can choose the wrong magnetic order, or give one to a crystal that really has none."], "caution": "The crystal's structure or ground state is in some doubt; see the notes after the results.", "values": {"filled_shells": {"Rh 4d": {"electrons_per_atom": 7.0, "centre_eV": -3.18, "lower_mark_eV": -5.7, "upper_mark_eV": -0.4}, "O 2p": {"electrons_per_atom": 5.2, "centre_eV": -2.58, "lower_mark_eV": -5.1, "upper_mark_eV": -0.9}}, "shares_within_0.3_eV_of_the_valence_band_top_percent": {"O 2p": 51, "Rh 4d": 45, "Sr 4d": 2, "the rest": 2}, "shares_within_0.3_eV_of_the_conduction_band_bottom_percent": {"Rh 4d": 53, "O 2p": 43, "Sr 4d": 2, "the rest": 3}, "shares_of_the_highest_filled_state_percent": {"O 2p": 50, "Rh 4d": 46, "Sr 4d": 2, "the rest": 2}, "shares_of_the_lowest_empty_state_percent": {"Rh 4d": 56, "O 2p": 38, "Sr 4d": 2, "the rest": 4}, "other_spins_edge_below_the_valence_band_top_eV": 0.11, "other_spins_edge_above_the_conduction_band_bottom_eV": 1.2, "top_and_bottom_have_opposite_spins": false}, "structure": {"cell": {"a": 3.297, "b": 14.074, "c": 9.905}, "sites": [["Sr", "4a", 0, 0.1187, 0], ["Sr", "4a", 0, 0.126, 0.4269], ["Mg", "4a", 0, 0.4834, 0.2345], ["Rh", "4a", 0, 0.221, 0.706], ["O", "4a", 0, 0.0786, 0.6865], ["O", "4a", 0, 0.281, 0.0818], ["O", "4a", 0, 0.2886, 0.3297], ["O", "4a", 0, 0.368, 0.7085], ["O", "4a", 0, 0.4977, 0.4321]], "relaxed_in": "r²SCAN", "starting_structure": "a calculated one from the Alexandria database"}, "ground_state": {"method": "r²SCAN", "program": "our DFT code", "energy_above_hull_meV_per_atom": 105, "magnetic_order": "ferromagnetic", "kind_of_order_is_decided_in_this_method": false}, "notes_on_the_results": {"notes": ["The remaining notes are on the crystal's structure and ground state.", "The magnetic order is undecided, since the lowest states are too close to rank with confidence.", "The gap depends on the order: in r²SCAN and on the same k-points, another state, with opposed spins and no net moment, has a gap that is 0.10 eV wider.", "A distortion to a lower symmetry strains the crystal by up to 0.4% and shifts atoms by up to 0.03 Å, which is averaged out in the structure that is given.", "Without a U, the gap in r²SCAN of a compound with moments on an open d shell can be several times too narrow.", "The ground state leaves out spin–orbit coupling, which is strong on Rh, and can change or remove the moments, and with them the order and any gap."]}, "run_times": {"this_property": ["Our DFT code, r²SCAN single point with density of states, 2 runs (72 atoms, 36 k-points, 240-point k-mesh for the density of states, spin-polarised): 53 to 58 min each on 16 vCPUs (AMD EPYC).", "Of these, the runs added for the analysis of the shells (methods run: r²SCAN) used 15 vCPU-hours.", "Of these, the runs added for the analysis of the band edges (methods run: r²SCAN) used 14 vCPU-hours.", "A calculation may also rest on runs that weren't added for it."]}}